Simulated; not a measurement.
{"formula": "La2Pt4In3Sn", "space_group": "P-4m2", "property": "optical response and colour of a metal", "method": {"name": "r²SCAN", "program": "dft", "known_error": "In our tests on 21 metals, its reflectance near 633 nm missed the measured one by 4 percentage points in the median, but by 19 to 28 in copper, TiN and AuAl₂, and in an earlier test by 38 in VN."}, "notes": ["The spectrum is that of independent particles, without local fields or spin–orbit coupling. The free electrons' damping isn't calculated, but taken as 0.1 eV. The transitions between bands are smeared by 0.1 eV, and their lifetimes, which would smooth peaks and dips, are left out.", "A reflectance is a flat surface's at normal incidence, and the colour is that of its mirror reflection in daylight. They and ε are means over polarisations. The film is free-standing and has that mean ε, and the sunlight is AM1.5G. The sphere is far smaller than the wavelength, and a value for a range is a mean over photon energy.", "r²SCAN misplaces the f levels of La, so the transitions from or to them are unreliable.", "The lowest plasmon is taken as the first energy at which ε₁ rises through zero with an ε₂ under 2, or under 5 if that zero is sharp. The strongest peak of energy loss can lie far higher. Over 8 eV ε₁ often grazes zero, so the plasmon can be many eV wide, and another zero could have counted. Its energy hasn't been tested against measurement."], "structure": {"cell": {"a": 4.702, "c": 10.372}, "sites": [["La", "2g", 0, 0.5, 0.2376], ["Pt", "1a", 0, 0, 0], ["Pt", "1b", 0.5, 0.5, 0], ["Pt", "2g", 0, 0.5, 0.6263], ["In", "1c", 0.5, 0.5, 0.5], ["In", "2g", 0, 0.5, 0.8774], ["Sn", "1d", 0, 0, 0.5]], "relaxed_in": "r²SCAN", "starting_structure": "a guess, made by putting other elements into a known structure and scaling its cell"}, "values": {"unscreened_plasma_energy_of_free_electrons_eV": 4.21, "least_unscreened_plasma_energy_over_polarisations_eV": 2.99, "polarisation_of_plasmon_and_onset": "across c", "lowest_plasmon_eV": 11.31, "interband_onset_eV": null, "reflectance_percent": {"450 nm": 39, "550 nm": 53, "633 nm": 58, "650 nm": 59}, "permittivity_at_633_nm": {"ε1": -5.9, "ε2": 13}, "interband_ε2": {"0.5 eV": 86, "0.75 eV": 49, "1 eV": 33, "1.25 eV": 24, "1.5 eV": 20, "2 eV": 13, "3 eV": 8.4, "5 eV": 7.6}, "plasmonic_quality_−ε1/ε2_at_633_nm": 0.44, "colour_CIELAB": {"L*": 78, "a*": -1, "b*": 13, "C*": 13}, "sunlight_absorbed_by_an_opaque_piece_percent": 39, "daylight_through_a_10_nm_film_percent": 36, "width_of_hyperbolic_range_eV": 0.0, "absorption_of_a_small_sphere_in_water_um2_per_um3": {"400 to 700 nm": 24, "700 to 1350 nm": 5.7}, "mean_interband_ε2_from_800_to_2500_nm": 38}, "ground_state": {"method": "r²SCAN", "program": "dft", "energy_above_hull_meV_per_atom": 51, "magnetic_order": "none"}, "notes_on_the_results": {"notes": ["The free electrons' plasma energy is 4.21 eV (4.7 across c and 3.0 along c). The plasmon is given for light polarised across c, where the crystal conducts best. That polarisation's ε₁ first rises through zero at 3.04 eV, but with an ε₂ of 8.2 that is too damped to count as a plasmon. The lowest zero that is sharp, or has little loss, is the plasmon at 11.31 eV.", "Up to 8 eV, the mean ε₂ of the transitions between bands has a local peak of 10 at 3.6 eV. For light polarised across c, the ε₂ of the transitions between bands is already over 1 at 0.3 eV, the lowest energy that is looked at, so no onset is given. A clear window, in which it stays under 1 just above the plasmon, is looked for only where the plasmon lies under 5 eV.", "The absorption of a small sphere of it in water has no strong, clear peak between 0.5 and 5 eV, but rises to 60 μm² per μm³ by 5 eV. The sphere's plasmon needs ε₁ near −3.5 and a small ε₂.", "From 3.81 eV to 4.86 eV, ε₁ is negative for one polarisation and positive for another, and that is the widest of several such stretches. But to count as hyperbolic it has to be larger in size than ε₂ in both, and no such range is 0.05 eV wide. Within that stretch it comes nearest at 4.11 eV, where ε is −0.73 + 9.2i across c and 0.78 + 9.5i along c."]}, "run_times": {"this_property": ["r²SCAN single point with independent-particle optics (10 atoms, 294 k-points, 147-point k-mesh for the optics, 187 bands, k·p interpolation between the k-points): 1.7 min on 4 vCPUs (AMD EPYC)."]}}